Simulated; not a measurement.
{"formula": "CaI2", "space_group": "P-3m1", "property": "the gap and the moments in a hybrid functional", "method": {"name": "a hybrid functional, starting from the crystal as relaxed in r²SCAN+rVV10", "program": "dft", "settings": {"hybrid": "B3LYP"}, "run_in": "B3LYP", "as_run": ["The DFT code calculated the crystal as relaxed in r²SCAN+rVV10, with no atom moved, in B3LYP, which has 20% exact exchange at every range, with parameters fitted to molecules."], "in_general": "Bands and any moments are made self-consistent in the hybrid from the ground state's magnetic order, with atoms held and without spin–orbit coupling. The less a crystal screens, the more exact exchange it needs. In our tests against 125 nonmagnetic solids' measured gaps, HSE06 was mostly nearer where PBE0 gave under 5 eV, which averaged 0.5 too wide. PBE0 was nearer above. Beyond 6.5 eV both fell short. The DFT code gives the levels and the moments, and our own scripts find the band edges among them.", "caveats": ["Spin–orbit coupling, which is left out, may narrow this gap. In our tests on 207 iodides, pooled over methods from PBE and r²SCAN to hybrids and G₀W₀, it took 0.2 eV off the gap in the median, and up to 0.5."]}, "notes": ["The DFT code calculated the crystal as relaxed in r²SCAN+rVV10, with no atom moved, in B3LYP, which has 20% exact exchange at every range, with parameters fitted to molecules."], "structure": {"cell": {"a": 4.468, "c": 6.973}, "sites": [["Ca", "1a", 0, 0, 0], ["I", "2d", "1/3", "2/3", 0.2541]], "relaxed_in": "r²SCAN+rVV10", "starting_structure": "a calculated one from the Materials Project"}, "values": {"band_gap_by_B3LYP_in_eV": 4.94}, "notes_on_the_results": {"notes": ["Band gap (B3LYP): 4.94 eV, indirect, from Γ to M. The least direct gap is 5.61 eV, at Γ. Spin–orbit coupling, which is left out, may narrow this gap. In our tests on 207 iodides, pooled over methods from PBE and r²SCAN to hybrids and G₀W₀, it took 0.2 eV off the gap in the median, and up to 0.5. r²SCAN+rVV10's own gap is 3.90 eV, and its least direct gap is 4.68 eV."]}, "run_times": {"this_calculation": ["B3LYP single point with band energies (3 atoms, 75 k-points, bands at 4 k-points): 12 s on 16 vCPUs (AMD EPYC)."]}}